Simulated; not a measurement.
{"formula": "SrZrN2", "space_group": "I4_1/amd", "property": "orbital make-up of the electronic states", "method": {"name": "r²SCAN, with Löwdin's projections of the states", "program": "our DFT code", "known_error": "In our tests on 61 crystals, our DFT code and VASP agreed within 0.05 eV on a centre and 1 point on a share nine times in ten, but another choice of orbitals often changes a share by 10 to 60% of itself, and typically moves a centre by 0.1 eV, or by 0.3 for an early metal's d and 0.7 for a metal's p."}, "notes": ["Our DFT code projects the states on free atoms' orbitals, made orthogonal by Löwdin's method, and our own script averages over energy, so counts and shares are approximate.", "A shell's centre is the mean energy of the middle 80% of its filled states, over all its element's atoms, and its marks are the means around their 10% and 90% points. Its count includes its share of the bonds, so a formally empty shell has one too.", "What a shell has below the lowest energy that is counted, as in the 2s bands of N, O and F, is left out, so its count can be short.", "Energies are from the valence-band top, and states are counted down to −12 eV. A shell may have gaps between its marks, so its centre is a mean and needn't be a level. Weight in a distant band can pull a mark far out, and the centre too.", "The shares of the highest filled and the lowest empty state are means over any states that are degenerate with them. Those within 0.3 eV can differ, since a flatter band nearby can outweigh that state.", "The rest of the states lies in shells that aren't named, such as most elements' outer s, or in no orbital, as between the atoms. Most metals' empty p shells aren't projected on, so their neighbours' counts and shares take in part of that weight.", "The empty d shell of Sr is projected on for the shares, and not for the counts.", "The d shell of Sr is wide enough to take in part of the neighbours' states, so its weight in the filled states can be too high."], "caution": "The crystal's structure or ground state is in some doubt; see the notes after the results.", "structure": {"origin_choice": 2, "cell": {"a": 4.9, "c": 9.833}, "sites": [["Sr", "4a", 0, 0.75, 0.125], ["Zr", "4b", 0, 0.25, 0.375], ["N", "8e", 0, 0.25, 0.1536]], "relaxed_in": "r²SCAN", "starting_structure": "a guess, made by putting other elements into another crystal's structure, and relaxing or resizing it with learned potentials"}, "values": {"filled_shells": {"Zr 4d": {"electrons_per_atom": 2.1, "centre_eV": -2.38, "lower_mark_eV": -3.5, "upper_mark_eV": -1.1}, "N 2p": {"electrons_per_atom": 4.4, "centre_eV": -1.85, "lower_mark_eV": -3.3, "upper_mark_eV": -0.6}}, "shares_within_0.3_eV_of_the_valence_band_top_percent": {"N 2p": 87, "Zr 4d": 5, "Sr 4d": 3, "the rest": 5}, "shares_within_0.3_eV_of_the_conduction_band_bottom_percent": {"Zr 4d": 61, "Sr 4d": 24, "N 2p": 14, "the rest": 1}, "shares_of_the_highest_filled_state_percent": {"N 2p": 91, "Zr 4d": 4, "Sr 4d": 1, "the rest": 5}, "shares_of_the_lowest_empty_state_percent": {"Zr 4d": 71, "Sr 4d": 29}}, "ground_state": {"method": "r²SCAN", "program": "our DFT code", "energy_above_hull_meV_per_atom": 212, "magnetic_order": "none"}, "notes_on_the_results": {"notes": ["The remaining notes are on the crystal's structure and ground state.", "The crystal lies 212 meV per atom above another structure of this formula, one from the Materials Project in space group P4/nmm.", "Another structure of this formula, one from the Materials Project in space group R-3m, lies 208 meV per atom below the crystal.", "In r²SCAN, a gap as narrow as this crystal's is often half the real one, or less."]}, "run_times": {"this_property": ["Our DFT code, r²SCAN single point with density of states, 2 runs (8 atoms, 7×7×7 k-mesh, 13×13×13 k-mesh for the density of states): 7 s each on 16 vCPUs (AMD EPYC).", "Of these, the runs added for the analysis of the shells (methods run: r²SCAN) used 1.9 vCPU-minutes.", "Of these, the runs added for the analysis of the band edges (methods run: r²SCAN) used 1.9 vCPU-minutes.", "A calculation may also rest on runs that weren't added for it."]}}